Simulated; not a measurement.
{"formula": "Ta2N", "space_group": "P-31m", "property": "Bader charges", "method": {"name": "r²SCAN, with Bader's analysis of the density", "program": "our DFT code", "known_error": "In our tests on over 100 crystals, our DFT code's and VASP's mean charges of an element differed by 0.01 e in the median, and by about 0.3 e at most, in perchlorates, where our DFT code's match a calculation with all the electrons."}, "notes": ["A Bader charge is not an oxidation state: in a salt it's usually smaller, and in an alloy it also counts how the atoms share the space.", "Our own script averages the atoms' charges, and gives any maximum of the density on a bond between two like atoms of a non-metal or metalloid to those atoms.", "Electrons between the atoms, as in an electride, count as an atom's unless the density has a maximum there.", "The values leave out spin–orbit coupling."], "structure": {"cell": {"a": 5.292, "c": 4.928}, "sites": [["Ta", "6k", 0.3333, 0, 0.2466], ["N", "1a", 0, 0, 0], ["N", "2d", "1/3", "2/3", 0.5]], "relaxed_in": "r²SCAN", "starting_structure": "a calculated one from the Materials Project"}, "values": {"mean_charges_e": {"Ta": 0.93, "N": -1.86}, "mean_basin_volumes_Å3": {"Ta": 15.1, "N": 9.6}}, "ground_state": {"method": "r²SCAN", "program": "our DFT code", "energy_above_hull_meV_per_atom": 0, "magnetic_order": "none"}, "run_times": {"this_property": ["Our DFT code, r²SCAN single point with Bader charges (9 atoms, 10×10×10 k-mesh): 18 s on 4 vCPUs (AMD EPYC)."]}}